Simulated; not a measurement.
{"formula": "RhAs2", "space_group": "P2_1/c", "property": "point defect", "of": {"defect": "S on As's site", "site": ["As", "4e", 0.1614, 0.1291, 0.8182]}, "method": {"name": "r²SCAN supercell at one k-point, searched from several starting structures in PBEsol, corrected for its size, and set against HSE06's band edges", "program": "VASP 6.6.1, with our DFT code for the band edges and the permittivity, and pydefect 0.10.1 for the correction", "known_error": "Twenty donors' levels were 0.15 eV from measured ones on average, but the seven deeper than 0.1 eV were 0.4 off and the worst 1.4; formation energies were 0.5 eV off for Schottky and Frenkel pairs, nearly all in halides, and a like calculation of neutral oxygen vacancies was 0.8 eV off."}, "caution": "Some of these results are doubtful; see the notes after them.", "structure": {"cell": {"a": 6.092, "b": 6.106, "c": 6.178, "beta": 114.17}, "sites": [["Rh", "4e", 0.2278, 0.0009, 0.2114], ["As", "4e", 0.1614, 0.1291, 0.8182], ["As", "4e", 0.3434, 0.6274, 0.1311]], "relaxed_in": "r²SCAN", "starting_structure": "a calculated one from the Materials Project"}, "values": {"host_band_gap_eV": 0.72, "stable_charges": [1, 0], "further_charges_may_be_stable": true, "transition_levels": [{"charges": "+1/0", "above_valence_band_eV": 0.63, "below_conduction_band_eV": 0.09, "kind": "probably a shallow donor"}], "formation_energy_with_fermi_level_at_valence_band_top_eV": {"+1": 0.24, "0": 0.88}, "formation_energy_with_fermi_level_in_mid_gap_eV": 0.6, "growth_for_these_energies": {"favours_the_defect": "most", "chemical_potentials_from_elements_at_0_K_eV": {"S": -0.8, "As": -0.27}, "in_equilibrium_with": ["solid RhAsS (structure by analogy)"]}, "unpaired_electrons": {"+1": 0, "0": 1}}, "ground_state": {"method": "r²SCAN", "program": "our DFT code", "energy_above_hull_meV_per_atom": 0, "magnetic_order": "none"}, "notes_on_the_results": {"notes": ["Charges from +1 to −1 were calculated, in a supercell of 72 atoms whose images lie 11.3 Å apart. There, at one mean-value k-point, away from Γ, VASP relaxed nine defect structures with PBEsol, and then, with r²SCAN, the best at each charge that the defect held. A relaxation stops, often at its first step in the second functional, once it is predicted to gain under 4 meV more in the first or 8 meV in the second, and that gain is counted. One that runs out of steps may have up to 50 meV left. The size correction (after Kumagai and Oba) uses a static permittivity of 28 to 30 by axis, from our DFT code's perturbation theory with r²SCAN. That functional gives this crystal a direct gap of only 0.54 eV, so the permittivity is a rough one, from a coarse k-mesh that avoids the points of high symmetry. Of two sites it is on the one that is lowest at a charge of +1, by 0.12 eV in PBEsol. Its other charges were started only there, and on another site its levels may differ.", "Aligned by the mean electrostatic potential, HSE06's valence-band top lies 0.19 eV below r²SCAN's, and its conduction-band bottom 0.11 eV above r²SCAN's, whose gap is 0.43 eV with the supercell's settings. Unless it is said below, a deep level stays put while those edges move, so its depth changes by that edge's shift.", "At a charge of 0 the electron has a wide orbital made of the band's own states, so that electron's energy is counted from the conduction-band bottom, and moves with it from r²SCAN to HSE06.", "At a charge of +1, it has 3 Rh at 2.34 to 2.40 Å and 1 As at 2.44 Å, where As had 3 Rh at 2.43 Å and 1 As at 2.46 Å. At a charge of 0, with one unpaired electron and 50% of the atoms' spin on two Rh, one S and one As, it has 3 Rh at 2.41 Å and 1 As at 2.42 Å, where As had 3 Rh at 2.43 Å and 1 As at 2.46 Å.", "This method has missed carriers that trap themselves on low-spin Co in its oxides, so it may miss one on Rh here, and a level near a band edge may in truth be deeper. At a charge of −1 the extra electrons spread widely from each of the search's usual starting structures that settled in PBEsol, whose conduction band lies too low. So four distorted starting structures were relaxed again at a k-point where that band lies 0.11 eV higher. None gave a settled structure with those electrons localised in the gap. A DX centre isn't ruled out.", "These further numbers aren't settled. A state at a charge of −1 isn't counted, since a carrier is too loosely held for this method to be trusted on its energy. If it is counted, then by r²SCAN's own states, at +1, 0 and −1, (0/−1) lies 0.05 eV below the conduction-band bottom. A carrier in a wide orbital is counted from its band edge there, and moves with it from r²SCAN to HSE06. The energy of so spread an electron depends on the cell. At its one k-point, the perfect crystal's lowest empty level lies 0.14 eV above the conduction-band bottom.", "The level (+1/0) is probably shallow, since nearly all of its depth is the correction for the cell's size. Only the nearest neighbours are listed, so longer bonds may be left out.", "The remaining notes are on the crystal's structure and ground state.", "An estimate puts this formula's other structure higher. It rests on a stored DFT result in ABINIT's r²SCAN, shifted by a fit to the scale of our DFT code's r²SCAN. Only the shift depends on a structure that a learned potential relaxed.", "In r²SCAN, a gap as narrow as this crystal's is often half the real one, or less."]}, "run_times": {"this_property": ["Our DFT code, r²SCAN single point (12 atoms, 48 k-points): 6 s on 4 vCPUs (AMD EPYC).", "Our DFT code, HSE06 single point with band energies (12 atoms, 72 k-points, bands at 7 k-points): 2.9 min on 16 vCPUs (AMD EPYC).", "Our DFT code, r²SCAN single point with band energies (12 atoms, 96 k-points, bands at 4 k-points): 9 s on 4 vCPUs (AMD EPYC).", "Our DFT code, r²SCAN DFPT permittivity and Born charges with their ground state (12 atoms, 40 k-points): 3.3 min on 16 vCPUs (AMD EPYC).", "Our DFT code, r²SCAN DFPT Γ-point phonons with their ground state (12 atoms, 40 k-points): 11 min on 16 vCPUs (AMD EPYC).", "pydefect, finite-size charge corrections, 9 runs: 2 to 3 s each on 4 vCPUs (AMD EPYC), summing to 25 s.", "Its runs, timed or not, include those on the perfect crystal, and any on an element, but not those behind its hull of competing phases."]}}